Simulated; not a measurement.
{"formula": "K2NiNp3O12", "space_group": "C2/m", "property": "magnetic ground state among collinear orders", "method": {"name": "r²SCAN", "program": "dft", "known_error": "On compounds of Ce, Yb and the actinides in our tests, it told rightly whether a magnet has a net moment or is an antiferromagnet in 29 of 41, and gave moments to 30 of 43 that have no magnetic order."}, "notes": ["The moments are spins alone, and a site's is that within a sphere whose radius is about 0.4 of its atom's shortest bond.", "A label such as Np2 counts that element's sites, in the structure's order.", "The values with spin–orbit coupling rest on a further run, with no atom moved and the spins started along c. All the others leave it out. A small change in an actinide's spin doesn't show that the coupling matters little.", "A partly filled 5f shell has several states in r²SCAN, and a calculation can end in one that is up to 0.1 eV per atom above the lowest, with another gap and another ranking of the magnetic orders. An order of the 5f electrons can distort a crystal far more here than it really does: in our tests it strained a cubic one by 3.5%.", "The moments on neptunium are the spins alone, without the orbital moment, which opposes the spin and is usually as large or larger. The real moments on neptunium, and their order, may be quite different, or they may vanish.", "r²SCAN puts the filled 5f levels of neptunium too high and the empty ones too low, so the real gap may be much wider than r²SCAN's, as it was by 1.5 to 2 eV in our tests of three dioxides.", "The ground state's two gaps alone don't show whether spin–orbit coupling has inverted the bands.", "With spin–orbit coupling a gap in r²SCAN is usually too narrow, unless the bands are inverted, so it needn't be nearer the real one than the gap without."], "caution": "Some of these results are doubtful; see the notes after them.", "values": {"magnetic_order": "ferromagnetic", "kind_of_order_is_decided_in_this_method": true, "net_moment_μB_per_formula_unit": 3.0, "magnetisation_T": 0.11, "site_moments_μB": {"Ni": 1.59, "Np2": 0.06, "Np1": 0.94}, "with_spin_orbit": {"sizes_of_spin_moments_μB": {"Ni": 1.58, "Np": {"from": 0.06, "to": 0.88}}, "net_spin_moment_μB_per_formula_unit": 2.95}, "without_it_on_the_same_k_points": {"sizes_of_spin_moments_μB": {"Ni": 1.59, "Np": {"from": 0.06, "to": 0.94}}, "net_spin_moment_μB_per_formula_unit": 3.0}, "list_of_orders_from_another_structure_or_filling": [{"order": "parallel spins", "energy_meV_per_magnetic_atom": 0}, {"order": "spins opposed in none of the Ni–Np1 pairs at 3.64 Å, all at 6.67 Å and all of the Ni–Ni pairs at 7.35 Å", "energy_meV_per_magnetic_atom": 4.1}, {"order": "spins opposed in half of the Ni–Np1 pairs at 3.64 Å, half at 6.67 Å and none of the Ni–Ni pairs at 7.35 Å", "energy_meV_per_magnetic_atom": 8.9}, {"order": "spins opposed in all of the Ni–Np1 pairs at 3.64 Å, all at 6.67 Å and none of the Ni–Ni pairs at 7.35 Å", "energy_meV_per_magnetic_atom": 14.4}]}, "structure": {"cell": {"a": 12.407, "b": 7.891, "c": 7.289, "beta": 120.33}, "sites": [["K", "4i", 0.3209, 0, 0.4975], ["Ni", "2a", 0, 0, 0], ["Np", "2c", 0, 0, 0.5], ["Np", "4e", 0.25, 0.25, 0], ["O", "4i", 0.0601, 0, 0.3102], ["O", "4i", 0.3191, 0, 0.0736], ["O", "8j", 0.1266, 0.1825, 0.0592], ["O", "8j", 0.1356, 0.1957, 0.6804]], "relaxed_in": "r²SCAN", "starting_structure": "a calculated one from the Alexandria database"}, "ground_state": {"method": "r²SCAN", "program": "dft", "energy_above_hull_meV_per_atom": 83}, "notes_on_the_results": {"notes": ["By their coarse meshes of k-points, the list's energies can be several meV off.", "The runs in the list of orders had another structure, spin state or filling of the orbitals than the ground state, so their energies don't measure the coupling of its spins.", "The crystal's relaxation moved far from the starting structure.", "The crystal's relaxation began in space group R-3m with 18 atoms in the primitive cell, and didn't keep that symmetry.", "The pairs that O bridges at over 140° are Ni–O–Np at 3.64 Å (141°).", "This is the lowest state found from 21 collinear starts. The list's distances and energies, per magnetic atom, are from rougher runs with fewer k-points, on one structure close to the final one. With the two compared states relaxed and with the full k-points, the best other state lies 4.1 meV per magnetic atom higher. The list leaves out further states, from +13.0 up. The atoms that count as magnetic here are all of the Ni and 1/3 of the Np.", "The starting structure's symmetry leaves electrons in a partly filled degenerate level, so strains that split it were tried too, and led to this state.", "Parallel spins gain 136 meV per magnetic atom on leaving the crystal's symmetry, under which the electrons share a degenerate level's orbitals equally. That comes from filling some of those orbitals rather than others, together with the distortion, and mostly from the filling if the atoms hardly move."]}}